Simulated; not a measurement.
{"material": "amorphous Hf₃₁Nb₂₅W₂₃Zr₂₁ oxide", "nominal_atomic_percent": {"Hf": 9.24, "Nb": 7.45, "O": 70.19, "W": 6.86, "Zr": 6.26}, "how_its_cells_were_made": "The learned potential PET-MAD-S 1.6 cooled 6 melts of about 101 atoms (starting temperature 3900 to 4400 K) at 86 to 97 K/ps, with its pressure corrected to DFT's, to 45% of their starting temperature, and then to 300 K in a few ps. VASP, in r²SCAN+rVV10 without spin, then relaxed each glass's atoms and volume at 0 K. Springs kept the hot anions from pairing. So fast a quench leaves more disorder than a real glass has, and the composition may really crystallise or unmix.", "cell": "Number 5 of 6. One cell's values scatter about the glass's.", "atoms_in_the_cell": {"Hf": 9, "Nb": 8, "O": 71, "W": 7, "Zr": 6}, "structure": {"method": "A learned potential's quench, last relaxed in r²SCAN+rVV10 by our DFT code.", "cubic_cell_side_angstrom": 11.157, "positions_angstrom": {"Hf": [[1.06, 2.3, 4.1], [0.74, 7.55, 5.5], [4.22, 2.25, 7.05], [4.35, 9.73, 2.52], [6.41, 3.09, 4.68], [5.56, 6.56, 3.83], [6.68, 1.26, 2.01], [1.5, 4.36, 7.29], [2.51, 7.71, 8.23]], "Nb": [[9.5, 3.17, 6.42], [10.36, 0.95, 1.05], [2.31, 10.51, 6.19], [6.93, 4.68, 0.97], [1.08, 1.71, 9.05], [5.24, 5.36, 7.06], [7.78, 10.65, 9.88], [4.34, 5.86, 10.18]], "O": [[2.58, 3.38, 0.05], [10.39, 10.46, 5.76], [7.52, 1.56, 3.96], [6.04, 3.3, 2.55], [0.8, 0.12, 7.83], [6.29, 10.03, 6.44], [2.9, 6.18, 0.52], [8.2, 3.84, 5.36], [10.57, 5.3, 0.32], [1.64, 0.64, 5.17], [4.83, 2.08, 5.2], [5.36, 7.15, 6.01], [11.13, 0.68, 2.93], [1.75, 3.44, 5.57], [10.16, 9.48, 3.11], [2.86, 0.56, 9.71], [1.59, 6.38, 6.93], [0.21, 10.14, 0.87], [5.92, 8.89, 1.44], [5.15, 2.13, 8.91], [5.03, 4.59, 0.3], [7.43, 6.64, 4.2], [4.37, 6.68, 8.26], [5.59, 8.63, 4.02], [2.4, 2.51, 7.93], [7.62, 6.03, 11.06], [3.69, 4.43, 7.03], [8.47, 4.27, 2.02], [5.8, 4.87, 8.94], [3.81, 8.91, 7.18], [6.11, 3.41, 7.01], [1.23, 5.01, 1.89], [2.04, 8.76, 9.82], [8.69, 0.61, 2.05], [10.37, 1.96, 5.2], [8.38, 3.74, 8.1], [8.36, 7.94, 1.83], [8.61, 1.1, 6.6], [7.61, 1.41, 8.98], [4.94, 1.78, 0.77], [1.75, 6.42, 4.11], [2.38, 5.78, 9.32], [4.01, 10.23, 0.4], [10.9, 3.74, 3.43], [6.78, 0.21, 0.21], [10.46, 2.74, 1.06], [5.28, 7.28, 10.67], [0.68, 3.67, 9.22], [1.13, 7.83, 1.99], [7.77, 8.8, 10.49], [3.74, 10.0, 4.82], [0.75, 1.02, 10.78], [2.36, 10.34, 2.18], [10.73, 4.49, 6.7], [1.34, 8.88, 6.94], [9.15, 10.2, 8.36], [2.55, 2.36, 2.8], [6.05, 10.54, 9.13], [3.73, 7.67, 2.69], [10.01, 7.53, 5.44], [1.32, 9.17, 4.37], [5.49, 4.93, 5.08], [6.21, 6.27, 1.91], [8.09, 9.84, 4.43], [7.2, 3.34, 10.71], [3.86, 5.08, 2.88], [10.48, 1.93, 8.04], [9.29, 0.36, 10.72], [3.57, 0.34, 7.08], [10.06, 6.3, 2.92], [5.45, 0.11, 2.88]], "W": [[0.73, 9.46, 2.59], [10.01, 0.16, 7.26], [2.53, 6.26, 2.47], [10.29, 4.78, 2.09], [6.94, 3.04, 8.89], [5.07, 9.04, 5.81], [7.06, 7.77, 0.67]], "Zr": [[3.82, 3.2, 1.61], [8.78, 8.03, 3.96], [4.85, 0.49, 10.31], [9.18, 0.27, 4.11], [1.31, 4.83, 10.85], [2.06, 10.35, 11.0]]}}, "density": {"method": "The volume that VASP's r²SCAN+rVV10 gave after the learned potential's quench.", "known_error": "It was 4% from the measured density (root mean square) in 45 oxide glasses and dense films.", "g_per_cm3": 6.36}, "thermal_conductivity": {"method": "Calculated by the harmonic theory of Allen and Feldman, in r²SCAN+rVV10 without spin, by our plane-wave PAW DFT code. That relaxed the cell's atoms again at its volume, to 0.003 eV/Å, and found its force constants by perturbation theory, at 500 eV and Γ. They were interpolated to 4×4×4 wavevectors, with the long-ranged forces of the Born charges. A mode's diffusivity sums its couplings to the others by the heat flux, and we gave that sum's delta function a Gaussian's standard deviation of 1.1 meV, which is four spacings of the lower half of the modes. The modes have Bose–Einstein statistics, and the structure is frozen at every temperature. Anharmonicity, the long free paths of sound waves, any electrons' heat and a film's interfaces are left out.", "known_error": "It usually reads low, and it failed its check on films. For about 55 bulk oxide glasses at room temperature, it gave a median 0.8 of the measured value, and 0.65 to 1.1 for eight in ten. About a quarter of those were measured as diffusivities, which we multiplied by our own heat capacities. For 19 oxide and nitride films the median was 0.8 too, but that range was 0.5 to 1.6, and it predicted the changes between one laboratory's films no better than assuming none. In–Zn and In–Ga–Zn oxides read 0.45 to 0.75, and no oxide of Hf or Zr could be checked. Other temperatures are nearly unchecked, and the cold values can be much lower still, as Si₃N₄'s was at 100 K.", "at_300_k_w_per_m_k": 0.687, "along_x_y_and_z_at_300_k_w_per_m_k": [0.7, 0.669, 0.693], "by_temperature_w_per_m_k": {"100 K": 0.347, "150 K": 0.473, "200 K": 0.566, "250 K": 0.635, "300 K": 0.687, "400 K": 0.756, "500 K": 0.796, "600 K": 0.821}}, "dielectric_response": {"method": "Perturbation theory in r²SCAN+rVV10 by our DFT code, on a shifted 2×2×2 mesh, with the ions' part from the harmonic modes at Γ. One soft mode can dominate that part in a cell.", "known_error": "These weren't themselves checked against measurements. In 356 oxide cells both constants were a median 2% above those of a method in VASP, whose static constant erred by about 25% against measured oxides. That one was 1.6 to 1.8 times too high for five of nine films with much La or Zr, and only 0.4 to 0.6 of the four highest measured constants, those of Nb₂O₅, SrTa₂O₆, LaLuO₃ and a bismuth borate.", "electronic_dielectric_constant": 4.36, "static_dielectric_constant": 18.7, "mean_born_charges_e": {"Hf": 5.31, "Nb": 6.01, "O": -2.37, "W": 6.06, "Zr": 5.05}}, "run_times": ["r²SCAN+rVV10 relaxation, perturbation theory with a field and Allen–Feldman sums in our DFT code (101 atoms): 1,018 s on 16 vCPUs (AMD EPYC)."]}